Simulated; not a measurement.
{"formula": "ScTi", "space_group": "Pmmn", "property": "orbital make-up of the electronic states", "method": {"name": "r²SCAN, with Löwdin's projections of the states", "program": "our DFT code", "known_error": "In our tests on 61 crystals, our DFT code and VASP agreed within 0.05 eV on a centre and 1 point on a share nine times in ten, but another choice of orbitals often changes a share by 10 to 60% of itself, and typically moves a centre by 0.1 eV, or by 0.3 for an early metal's d and 0.7 for a metal's p."}, "notes": ["Our DFT code projects the states on free atoms' orbitals, made orthogonal by Löwdin's method, and our own script averages over energy, so counts and shares are approximate.", "A shell's centre is the mean energy of the middle 80% of its filled states, over all its element's atoms, and its marks are the means around their 10% and 90% points. Its count includes its share of the bonds, so a formally empty shell has one too.", "Energies are from the Fermi level, and states are counted down to −17 eV. A shell may have gaps between its marks, so its centre is a mean and needn't be a level. Weight in a distant band can pull a mark far out, and the centre too.", "Densities of states are of both spins, and are converged to about 5%, except beside narrow peaks and in dips. Those at the Fermi level are averaged over about 0.1 eV, so beside a steep edge they take in its tail.", "The rest of the states lies in shells that aren't named, such as most elements' outer s, or in no orbital, as between the atoms. Most metals' empty p shells aren't projected on, so their neighbours' counts and shares take in part of that weight.", "The d shell of Sc is wide enough to take in part of the neighbours' states, so its weight in the filled states and at the Fermi level can be too high.", "The remaining notes are on the crystal's structure and ground state.", "r²SCAN can give a metal moments that are too large, or that the real one lacks, and can choose the wrong order."], "caution": "The crystal's structure or ground state is in some doubt; see the notes after the results.", "values": {"filled_shells": {"Sc 3d": {"electrons_per_atom": 1.9, "centre_eV": -0.96, "lower_mark_eV": -2.1, "upper_mark_eV": -0.2}, "Ti 3d": {"electrons_per_atom": 2.9, "centre_eV": -1.08, "lower_mark_eV": -2.2, "upper_mark_eV": -0.3}}, "states_at_the_fermi_level_per_eV_per_atom": 0.92, "mean_states_per_eV_per_atom_in_ranges_from_the_fermi_level": {"−1.5 to 0 eV": 1.38, "−0.3 to 0 eV": 1.04, "0 to 0.3 eV": 1.11, "0 to 1.5 eV": 1.54}, "shares_at_the_fermi_level_percent": {"Sc 3d": 55, "Ti 3d": 30, "the rest": 15}, "states_at_the_fermi_level_per_eV_per_atom_of_its_element": {"Sc 3d": 1.0, "Ti 3d": 0.55}}, "structure": {"origin_choice": 2, "cell": {"a": 3.112, "b": 4.921, "c": 10.904}, "sites": [["Sc", "2a", 0.25, 0.25, 0.0559], ["Sc", "2b", 0.25, 0.75, 0.2246], ["Ti", "2a", 0.25, 0.25, 0.5314], ["Ti", "2b", 0.25, 0.75, 0.687]], "relaxed_in": "r²SCAN", "starting_structure": "a calculated one from the Open Quantum Materials Database"}, "ground_state": {"method": "r²SCAN", "program": "our DFT code", "energy_above_hull_meV_per_atom": 78, "magnetic_order": "antiferromagnetic"}, "notes_on_the_results": {"notes": ["Within 1.5 eV of the Fermi level the density of states, per eV and atom and averaged over about 0.1 eV, is highest (2.25) at +1.05 eV. Within 1.5 eV of the Fermi level it is lowest (0.86) at −0.05 eV.", "The remaining notes are on the crystal's structure and ground state.", "Another structure of this formula, one from OQMD in space group Pbcm, lies 23 meV per atom below the crystal.", "In its magnetic order, a distortion shifts atoms by up to 0.02 Å, which is averaged out in the structure that is given."]}, "run_times": {"this_property": ["Our DFT code, r²SCAN single point with density of states (16 atoms, 168 k-points, 924-point k-mesh for the density of states, spin-polarised): 2.8 min on 16 vCPUs (Intel Xeon)."]}}